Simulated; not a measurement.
{"fragment": "SiH2CH3", "formula": "SiCH5", "covered_by": "CH3CH(CH3)O*, 6 in the cell, or 4.4 a nm²", "face": "C54-TiSi₂(111)", "about": "Part of a network of reactions for the thermal atomic layer deposition of TiSi2 on itself. The slab was cut from the crystal at rev-vdW-DF2's lattice (a = 4.805, b = 8.267, c = 8.541 Å), and is 6.9 Å thick, with its lowest 42% of atoms held and Si outermost. In rev-vdW-DF2 it had the lowest surface energy of 26 endings of 9 low-index faces that aren't polar, each in its smallest cell, at chemical potentials midway between those of the film's equilibria with its two neighbouring solids. In rev-vdW-DF2's tests of this slab with Cl, CO and an adatom, a finer k-mesh than the energies' moved an energy of adsorption by up to 0.01 eV (1.1%), a wider cell (where the site was the same) by 0.006 eV (0.5%), and more held layers by 0.04 eV (3.5%), where the percentages are of those energies' mean size. The film is taken to be this form of the crystal, though it may grow in another, or be amorphous.", "method": "Plane-wave PAW DFT in our DFT code. rev-vdW-DF2 made the structures and vibrations, from starts that learned potentials proposed, and r²SCAN+rVV10, optB88-vdW and RPBE are single points on those structures. optB88-vdW is close kin to rev-vdW-DF2, so their agreement shows little. RPBE has no dispersion, so it binds large fragments too weakly, to the slab and to each other. A star marks what is adsorbed. Energies are electronic, with no zero-point energy unless they say so. PET-MAD ran with D3 dispersion. The slab is Ti24Si48, with its lowest 30 atoms held, in a cell of 1.36 nm² by 25 Å, with a dipole correction. Its k-mesh is 2×2 shifted for structures and 3×3 for energies, which are extrapolated from a Gaussian smearing of 0.2 eV. Each energy had a search for lower electronic states. rev-vdW-DF2's also tested for a magnet, and the other methods have spin only where it found one. In a bond or a structure the slab's atoms are marked (s) and the layer's (l), and z is from the slab's highest atom under the layer alone. Atoms count as bonded within 1.22 times the sum of their covalent radii plus 0.1 Å, and hollows of different stacking aren't told apart. The layer's copies are spectators, and whatever the equation names is added to them. Every structure has that same count, which stay whole on the slab but are arranged anew, and its energy is taken against the layer alone, as its own search arranged it, which needn't be the lowest way. What is added can squeeze the spectators into the rest of a small cell, which can cost more than on a wide face at this coverage. Only a metal atom that is added, bare or in a complex, may bond to spectators, and not if one of its ligands is their like. Any other bond to one counts as another species, and so as another step. Whether such a layer would form, or last at a process's temperature, isn't tested here.", "the_layer_alone_in_rev-vdW-DF2": {"copies_by_their_bonds": {"O to 1 Si": 3, "O to 1 Si and 1 Ti": 3}, "it_rebuilds_the_face": "It moves atoms of the slab by up to about 1.1 Å."}, "known_errors": ["Against 9 binding energies of H, O and small molecules on Ru, Rh and Ir, derived from measurements, the mean absolute error was 0.33 eV (29% of the mean size) in rev-vdW-DF2, 0.49 (43%) in r²SCAN+rVV10, 0.33 (29%) in optB88-vdW and 0.29 (25%) in RPBE. In rev-vdW-DF2, all of them were too strong. RPBE's error is mostly that of NH₃ and two alkanes, which it binds too weakly or not at all. In rev-vdW-DF2, 7 differences between them of over 0.2 eV (0.61 on average) were 25% off, and 100% had the right sign. So rev-vdW-DF2 missed our pass mark (0.2 eV and 25%, with differences under 50% off and 85% right in sign). Trends between faces are barely tested. No measured case had a halogen, a precursor or a large ligand, or was on Mo or a compound.", "That check is of clean faces. Among spectators only two values were checked, water's binding among O on Ru and CO's barrier to burning among O on Rh (with 0.44 of a layer, against the measured 0.5), and the mean absolute error was 0.18 eV (20% of the mean size) in rev-vdW-DF2, 0.33 (37%) in r²SCAN+rVV10, 0.18 (21%) in optB88-vdW and 0.27 (30%) in RPBE. These are too few for a pass.", "A lower arrangement may exist. A fragment that is no step's reactant has seldom had such a start.", "Of 161 random states and tops on covered faces, a search twice as long from another seed found one lower by over 0.1 eV for 29 (18%), by 1.12 eV at most, and only a higher one for 25. It found one for 1 of the 2 that had none.", "In 14 random cases with no spin in the narrower cells, VASP's r²SCAN+rVV10 gave the saddles' heights over their two ends within 0.008 eV of this program's on average (1.0% of their mean size), and 0.04 eV at worst."], "search": "The learned potential PET-MAD relaxed 124 starts, and then 64 changes to the lowest. Some were set aside, as one of the slab's atoms left its site (9 starts); it broke up (4 starts); a spectator broke up (1 start); a spectator rose out of contact with the slab (1 start). Another learned potential relaxed the lowest again. DFT relaxed 2 of the proposed structures.", "run_times": ["a search for a fragment's layers with the learned potential PET-MAD (204 atoms): 7,792 s on 16 vCPUs (AMD EPYC).", "anneals by molecular dynamics, and relaxations with a learned potential, and not DFT (138 atoms): 134 s on one shared H100.", "relaxations with a learned potential, and not DFT, 2 runs (138 to 145 atoms): 1 to 3 s each on one shared H100.", "rev-vdW-DF2 relaxation of a slab in our DFT code, 6 runs (138 to 145 atoms): 222 to 337 s each on 16 vCPUs (AMD EPYC, Intel Xeon).", "rev-vdW-DF2 single point on a slab in our DFT code, with a search for lower electronic states, 2 runs (138 atoms): 53 to 401 s each on 16 vCPUs (AMD EPYC).", "a search for a fragment's poses with the learned potential PET-MAD (79 atoms): 230 s on 16 vCPUs (AMD EPYC).", "a search for a fragment's poses among spectators with the learned potential PET-MAD (145 atoms): 964 s on 16 vCPUs (AMD EPYC).", "r²SCAN+rVV10 single point on a slab in our DFT code, with a search for lower electronic states (138 atoms): 217 s on 16 vCPUs (AMD EPYC).", "optB88-vdW single point on a slab in our DFT code, with a search for lower electronic states (138 atoms): 77 s on 16 vCPUs (AMD EPYC).", "RPBE single point on a slab in our DFT code, with a search for lower electronic states (138 atoms): 62 s on 16 vCPUs (AMD EPYC)."]}